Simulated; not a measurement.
{"fragment": "Al(dmap)(CH3)", "formula": "AlC6H15NO", "covered_by": "dmap*, 6 in the cell, or 3.3 a nm²", "abbreviations": {"dmap": "1-dimethylamino-2-propoxide, C5H12NO"}, "face": "θ-CuAl₂(001)", "about": "Part of a network of reactions for the thermal atomic layer deposition of CuAl2 on itself. The slab was cut from the crystal at rev-vdW-DF2's lattice (a = 6.044, c = 4.870 Å), and is 7.1 Å thick, with its lowest 55% of atoms held and Al outermost. In rev-vdW-DF2 it had the lowest surface energy of 29 endings of 9 low-index faces that aren't polar, each in its smallest cell, at chemical potentials midway between those of the film's equilibria with its two neighbouring solids. In rev-vdW-DF2's tests of this slab with Cl, CO and an adatom, a finer k-mesh than the energies' moved an energy of adsorption by up to 0.07 eV (5.8%), a wider cell (where the site was the same) by 0.02 eV (1.8%), and more held layers by 0.10 eV (8.0%), where the percentages are of those energies' mean size. The film is taken to be this form of the crystal, though it may grow in another, or be amorphous.", "method": "Plane-wave PAW DFT in our DFT code. rev-vdW-DF2 made the structures and vibrations, from starts that learned potentials proposed, and r²SCAN+rVV10, optB88-vdW and RPBE are single points on those structures. optB88-vdW is close kin to rev-vdW-DF2, so their agreement shows little. RPBE has no dispersion, so it binds large fragments too weakly, to the slab and to each other. A star marks what is adsorbed. Energies are electronic, with no zero-point energy unless they say so. PET-MAD ran with D3 dispersion. The slab is Al80Cu30, with its lowest 60 atoms held, in a cell of 1.83 nm² by 30 Å, with a dipole correction. Its k-mesh is 2×2 shifted for structures and 3×3 for energies, which are extrapolated from a Gaussian smearing of 0.2 eV. Each energy had a search for lower electronic states. rev-vdW-DF2's also tested for a magnet, and the other methods have spin only where it found one. In a bond or a structure the slab's atoms are marked (s) and the layer's (l), and z is from the slab's highest atom under the layer alone. Atoms count as bonded within 1.22 times the sum of their covalent radii plus 0.1 Å, and hollows of different stacking aren't told apart. Wavenumbers are with the slab held still, so by the reduced mass the stretch of a bond to one of its atoms is too low, by up to about half where that atom is much the lighter. The layer is held still too, so the stretch of a heavy atom's bond to one of its light atoms can be several times too low. The layer's copies are spectators, and whatever the equation names is added to them. Every structure has that same count, which stay whole on the slab but are arranged anew, and its energy is taken against the layer alone, as its own search arranged it, which needn't be the lowest way. What is added can squeeze the spectators into the rest of a small cell, which can cost more than on a wide face at this coverage. Only a metal atom that is added, bare or in a complex, may bond to spectators, and not if one of its ligands is their like. Any other bond to one counts as another species, and so as another step. Whether such a layer would form, or last at a process's temperature, isn't tested here.", "the_layer_alone_in_rev-vdW-DF2": {"copies_by_their_bonds": {"O to 2 Al": 2, "N to 1 Al; O to 1 Al": 2, "O to 1 Al": 1, "N to 1 Al; O to 2 Al": 1}}, "known_errors": ["Against 9 binding energies of H, O and small molecules on Ru, Rh and Ir, derived from measurements, the mean absolute error was 0.33 eV (29% of the mean size) in rev-vdW-DF2, 0.49 (43%) in r²SCAN+rVV10, 0.33 (29%) in optB88-vdW and 0.29 (25%) in RPBE. In rev-vdW-DF2, all of them were too strong. RPBE's error is mostly that of NH₃ and two alkanes, which it binds too weakly or not at all. In rev-vdW-DF2, 7 differences between them of over 0.2 eV (0.61 on average) were 25% off, and 100% had the right sign. So rev-vdW-DF2 missed our pass mark (0.2 eV and 25%, with differences under 50% off and 85% right in sign). Trends between faces are barely tested. No measured case had a halogen, a precursor or a large ligand, or was on Mo or a compound.", "In all 26 whole reactions that were checked against tabulated enthalpies (of metal halides, carbonyls and RuO₄), all four methods put the way from the gaseous precursor to the film too far uphill, by a mean 1.6 to 1.9 eV a molecule (47% to 57% of the mean size). Their spread doesn't show this error, and how it's shared among the steps is unknown.", "That check is of clean faces. Among spectators only two values were checked, water's binding among O on Ru and CO's barrier to burning among O on Rh (with 0.44 of a layer, against the measured 0.5), and the mean absolute error was 0.18 eV (20% of the mean size) in rev-vdW-DF2, 0.33 (37%) in r²SCAN+rVV10, 0.18 (21%) in optB88-vdW and 0.27 (30%) in RPBE. These are too few for a pass.", "A lower arrangement may exist. A fragment that is no step's reactant has seldom had such a start.", "Of 161 random states and tops on covered faces, a search twice as long from another seed found one lower by over 0.1 eV for 29 (18%), by 1.12 eV at most, and only a higher one for 25. It found one for 1 of the 2 that had none.", "In 14 random cases with no spin in the narrower cells, VASP's r²SCAN+rVV10 gave the saddles' heights over their two ends within 0.008 eV of this program's on average (1.0% of their mean size), and 0.04 eV at worst."], "search": "The learned potential PET-MAD relaxed 122 starts, and then 96 changes to the lowest. Some were set aside, as it bonded to a spectator (27 starts); one of the slab's atoms left its site (22 starts); two spectators came within bonding distance (20 starts); a spectator broke up (3 starts); it broke up (1 start). Another learned potential relaxed the lowest again. DFT relaxed 4 of the proposed structures.", "reaction": "Al(solid) + 6 CH4(g) + H2O(g) + NH3(g) → Al(dmap)(CH3)* + 7 H2(g)", "its_energy_eV": {"covered": {"rev-vdW-DF2": 4.75, "r²SCAN+rVV10": 5.3, "optB88-vdW": 4.23, "RPBE": 7.13, "range": "2.90 eV, 54% of their mean size (1.07 eV without RPBE)", "signs": "agree"}, "clean": {"rev-vdW-DF2": 2.28, "r²SCAN+rVV10": 2.76, "optB88-vdW": 1.92, "RPBE": 4.77}}, "rise_from_the_clean_face_eV": {"rev-vdW-DF2": 2.46, "r²SCAN+rVV10": 2.54, "optB88-vdW": 2.31, "RPBE": 2.35, "range": "0.23 eV, 10% of their mean size (0.23 eV without RPBE)", "signs": "agree"}, "in_rev-vdW-DF2": {"bonded": "it lies clear of the slab", "bonded_on_the_clean_face": "Al to 3 Al; O to 1 Al", "bonds_to_the_slab_Å": "none, and the nearest contact is 5.95 Å", "own_bonds_Å": {"Al1–C2": 1.99, "C6–C10": 1.52, "Al1–O12": 1.79, "C10–O12": 1.41, "C10–C13": 1.54, "Al1–N16": 2.1, "C13–N16": 1.49, "N16–C17": 1.48, "N16–C21": 1.48}, "bader_charge_e": -0.03, "bader_charges_e": {"Al1": 1.6, "C2": -0.68, "C6": 0.02, "C10": 0.57, "O12": -1.32, "C13": 0.28, "N16": -1.11, "C17": 0.31, "C21": 0.27}, "work_function_eV": {"the_layer_alone": 2.36, "with_it": 2.25}, "moment_of_the_cell_μB": 0.91, "wavenumbers_cm-1": "35 42 50 54 59 67 77 122 137 159 172 212 231 248 269 290 307 315 387 412 464 483 528 566 606 624 656 815 844 903 925 983 1008 1063 1075 1082 1111 1156 1160 1173 1231 1250 1295 1324 1341 1350 1391 1394 1406 1414 1427 1430 1438 1443 1446 1456 1457 2811 2903 2904 2908 2920 2931 2973 2980 2998 2998 2999 3001 3013 3041 3042", "to_the_nearest_spectators_Å": ["H22–H(l) 2.42", "H24–N(l) 2.51", "H9–H(l) 2.69"], "structure_Å": "Al1 0.00 0.00 6.61; C2 0.12 -1.06 8.30; H3 0.07 -2.13 8.06; H4 1.06 -0.89 8.84; H5 -0.72 -0.84 8.98; C6 -3.89 0.67 6.54; H7 -3.88 -0.02 7.40; H8 -4.55 1.52 6.77; H9 -4.32 0.13 5.68; C10 -2.48 1.13 6.22; H11 -2.54 1.81 5.34; O12 -1.65 0.03 5.91; C13 -1.87 1.90 7.40; H14 -2.06 1.34 8.33; H15 -2.29 2.91 7.50; N16 -0.39 1.97 7.24; C17 0.27 2.37 8.49; H18 1.36 2.35 8.35; H19 -0.02 3.40 8.78; H20 0.00 1.67 9.29; C21 -0.02 2.92 6.16; H22 -0.41 3.92 6.39; H23 -0.44 2.57 5.20; H24 1.07 2.97 6.05; H(l) -2.26 4.32 4.87; N(l) 2.88 4.61 5.46; H(l) -5.19 1.87 3.82"}, "notes": ["Some of the clean face's values are from a cell of another width.", "Al(dmap)(CH3)* is bound differently on the clean face (Al to 3 Al; O to 1 Al), so the two faces' values are of unlike states."], "run_times": ["a search for a fragment's layers with the learned potential PET-MAD (300 atoms): 11,188 s on 16 vCPUs (AMD EPYC).", "anneals by molecular dynamics, and relaxations with a learned potential, and not DFT (224 atoms): 118 s on one shared H100.", "relaxations with a learned potential, and not DFT, 2 runs (224 to 248 atoms): 2 s each on one shared H100.", "rev-vdW-DF2 relaxation of a slab in our DFT code, 8 runs (224 to 248 atoms): 191 to 877 s each on 16 vCPUs (AMD EPYC, Intel Xeon).", "rev-vdW-DF2 single point on a slab in our DFT code, with a search for lower electronic states, 5 runs (224 to 248 atoms): 189 to 581 s each on 32 vCPUs (AMD EPYC).", "a search for a fragment's poses with the learned potential PET-MAD (134 atoms): 1,344 s on 16 vCPUs (Intel Xeon).", "a search for a fragment's poses among spectators with the learned potential PET-MAD (248 atoms): 6,247 s on 16 vCPUs (AMD EPYC).", "r²SCAN+rVV10 single point on a slab in our DFT code, with a search for lower electronic states, 2 runs (224 to 248 atoms): 296 to 362 s each on 32 vCPUs (AMD EPYC, Intel Xeon).", "optB88-vdW single point on a slab in our DFT code, with a search for lower electronic states, 2 runs (224 to 248 atoms): 60 to 1,280 s each on 32 vCPUs (AMD EPYC, Intel Xeon).", "RPBE single point on a slab in our DFT code, with a search for lower electronic states, 2 runs (224 to 248 atoms): 61 to 323 s each on 32 vCPUs (AMD EPYC).", "rev-vdW-DF2 single point on a slab in our DFT code, with a search for lower electronic states (224 atoms): 86 s on 16 vCPUs (AMD EPYC).", "rev-vdW-DF2 relaxation of a slab in our DFT code (248 atoms): 413 s on 32 vCPUs (AMD EPYC).", "rev-vdW-DF2 force constants of an adsorbate by finite differences in our DFT code, 4 runs (248 atoms): 1,368 to 1,409 s each on 32 vCPUs (AMD EPYC, Intel Xeon)."]}